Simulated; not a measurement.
{"formula": "Li2VBr4", "space_group": "Cmmm", "property": "magnetic ground state among collinear orders", "method": {"name": "r²SCAN+U (U = 1 eV on V)", "program": "dft", "known_error": "On oxides and halides with a U in our tests, it told rightly whether a magnet has a net moment or is an antiferromagnet in 158 of 184, missed measured ordered moments by 0.3 μB on average, and gave an order to 10 of 11 that really have none. Its competing phases and elements may have used any of our builds. Put on one zero, their energies agreed within 0.13 meV per atom in nine of ten, but about one magnetic run in fifty ended in another state."}, "notes": ["The moments are spins alone, and a site's is that within a sphere whose radius is about 0.4 of its atom's shortest bond.", "In our tests on five chlorides and bromides, the gap in r²SCAN with a U was up to 1.5 eV too narrow."], "caution": "Some of these results are doubtful; see the notes after them.", "structure": {"cell": {"a": 7.783, "b": 10.997, "c": 3.834}, "sites": [["Li", "4e", 0.25, 0.25, 0], ["V", "2c", 0.5, 0, 0.5], ["Br", "4g", 0.2622, 0, 0], ["Br", "4j", 0, 0.2584, 0.5]], "relaxed_in": "r²SCAN+U (U = 1 eV on V)", "starting_structure": "a calculated one, made by putting other elements into a structure from the Materials Project or the Crystallography Open Database and relaxing it with the learned potential PET-OMat"}, "values": {"magnetic_order": "antiferromagnetic", "kind_of_order_is_decided_in_this_method": true, "net_moment_μB_per_formula_unit": 0.0, "site_moments_μB": {"V": [2.59, -2.59]}, "list_of_orders": [{"order": "the ground state's order (spins opposed in all of the V–V pairs at 3.86 Å and none at 6.73 Å)", "energy_meV_per_magnetic_atom": -3.3}, {"order": "spins opposed in all of the V–V pairs at 3.86 Å and 1/4 at 6.73 Å", "energy_meV_per_magnetic_atom": -3.2}, {"order": "spins opposed in all of the V–V pairs at 3.86 Å and half at 6.73 Å", "energy_meV_per_magnetic_atom": -3.2}, {"order": "spins opposed in all of the V–V pairs at 3.86 Å and 3/4 at 6.73 Å", "energy_meV_per_magnetic_atom": -3.0}, {"order": "parallel spins", "energy_meV_per_magnetic_atom": 0}]}, "ground_state": {"method": "r²SCAN+U", "program": "dft", "energy_above_hull_meV_per_atom": 3}, "notes_on_the_results": {"notes": ["By their coarse meshes of k-points, the list's energies can be several meV off.", "Learned potentials relaxed some other structures of this formula and put them higher, and DFT didn't calculate them, so one may still be lower.", "Spins are opposed in all of the V–V pairs at 3.83 Å. The spins form alternating (001) layers, 3.8 Å apart.", "This is the lowest state found from nine collinear starts. The list's distances and energies, per V, are from rougher runs with fewer k-points, on the structure relaxed from parallel spins. With the two compared states relaxed and with the full k-points, this state lies 4.6 meV per V below parallel spins. The list leaves out further states, from −2.8 up."]}}